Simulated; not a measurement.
{"formula": "FrYZnTe3", "space_group": "Cmcm", "property": "relaxed structure and formation energy", "method": {"name": "r²SCAN+rVV10", "program": "dft", "known_error": "On compounds with a large volume per atom in our tests, it missed measured formation enthalpies by 0.06 eV per atom and volumes by 1.7% on average."}, "notes": ["A learned potential took the relaxation's first steps, and DFT finished it. No distortion of lower symmetry was looked for, except any that an order of spins or orbitals brings, so the crystal may be unstable against one.", "The values with spin–orbit coupling rest on a further run, with no atom moved. All the others leave it out.", "The hull is built from a list of measured and predicted phases of these elements, in the same method. Most of those were relaxed by a learned potential and then loosely by DFT, which in a few left the potential's cell as it was.", "A label such as Te1 counts that element's sites, in the structure's order.", "Our list of phases has no other structure of this formula, so none was compared.", "Nearly all the compounds of Fr from which the hull is built are copies of like elements' compounds, so a missing competing phase is likelier than usual.", "Francium has no stable isotope, so this crystal is radioactive.", "The gap in r²SCAN+rVV10 is typically 20 to 30% too narrow, by our tests.", "With spin–orbit coupling a gap in r²SCAN+rVV10 is usually too narrow, so it needn't be nearer the real one than the gap without."], "structure": {"cell": {"a": 4.389, "b": 17.078, "c": 11.652}, "sites": [["Fr", "4c", 0, 0.2567, 0.25], ["Y", "4a", 0, 0, 0], ["Zn", "4c", 0, 0.5402, 0.25], ["Te", "4c", 0, 0.9438, 0.25], ["Te", "8f", 0, 0.3793, 0.557]], "relaxed_in": "r²SCAN+rVV10", "before_relaxation": {"source": "a guess, made by putting other elements into another crystal's structure, with its cell estimated from like compounds, by learned potentials and a fit to DFT's volumes", "space_group": "Cmcm", "cell": {"a": 4.462, "b": 17.182, "c": 11.795}, "sites": [["Fr", "4c", 0, 0.2544, 0.25], ["Y", "4a", 0, 0, 0], ["Zn", "4c", 0, 0.5342, 0.25], ["Te", "4c", 0, 0.9398, 0.25], ["Te", "8f", 0, 0.381, 0.5609]]}}, "values": {"formation_energy_eV_per_atom": -1.292, "energy_above_hull_meV_per_atom": 0, "band_gap_eV": 1.71, "gap_is_direct": true, "least_direct_gap_eV": 1.71, "density_g_per_cm3": 5.78, "volume_Å3_per_atom": 36.39, "magnetic_order": "none", "formation_energy_with_spin_orbit_eV_per_atom": -1.285, "band_gap_with_spin_orbit_eV": 1.48, "least_direct_gap_with_spin_orbit_eV": 1.48, "dimensions_of_bonding": 3, "is_polar": false, "nearest_neighbours_Å": {"Zn–Te": 2.64, "Y–Te": 3.07, "Fr–Te": 3.88}, "neighbours": {"Fr": "8 Te (2 at 3.88, 4 at 3.91 and 2 at 4.14 Å)", "Y": "6 Te (2 at 3.07 and 4 at 3.08 Å) [YTe₆ octahedron]", "Zn": "4 Te (2 at 2.64 and 2 at 2.74 Å) [ZnTe₄ tetrahedron, angles 106 to 117°]", "Te1": "2 Zn at 2.74 Å (106° apart), 2 Y at 3.07 Å and 2 Fr at 3.88 Å", "Te2": "1 Zn at 2.64 Å, 2 Y at 3.08 Å and 3 Fr (2 at 3.91 and 1 at 4.14 Å)"}, "shortest_distances_of_other_pairs_Å": {"Y–Zn": 3.71}, "lowest_mixture_of_other_formulas": [{"formula": "FrYTe2", "space_group": "P6_3/mmc", "share_of_atoms": 0.667, "formation_energy_eV_per_atom": -1.633, "structure_is_by_analogy": true}, {"formula": "ZnTe", "space_group": "F-43m", "share_of_atoms": 0.333, "formation_energy_eV_per_atom": -0.534, "structure_is_from": "the Materials Project"}], "energy_above_that_mixture_meV_per_atom": -25}, "notes_on_the_results": {"notes": ["Through its 6 Te, Y shares edges with 2 Y and 4 Zn, and corners with 2 Y (Y–Te–Y 144°). Through its 4 Te, Zn shares edges with 4 Y, and corners with 2 Zn (Zn–Te–Zn 106°). That count leaves out Fr.", "The formation energy is relative to bcc Fr (a calculated form, as the solid has never been made), hcp Y (ferromagnetic in r²SCAN+rVV10, unlike the real metal; the moments lower that metal by about 40 meV per Y atom), hcp Zn and trigonal Te.", "The relaxed crystal is itself among the listed phases, one built by analogy with a form of CsYZnTe₃.", "No moments survive from a start with parallel spins.", "The band gap is direct, at Γ."]}, "run_times": {"relaxation_and_ground_state": ["The learned potential PET-MAD, first guess at the structure, which DFT may not use (12 atoms): 13 s on 4 vCPUs (AMD EPYC).", "r²SCAN+rVV10 single point, 2 runs (12 atoms): 28 s (20 k-points) and 2.1 min (24 k-points, spin-polarised) on 4 vCPUs (Intel Xeon).", "r²SCAN+rVV10 relaxation, 2 runs (12 atoms): 64 s (120 k-points, 3 steps) and 1.9 min (24 k-points, 9 steps) on 16 vCPUs (Intel Xeon).", "r²SCAN+rVV10 single point with band energies (12 atoms, 24 k-points, bands at 48 k-points): 27 s on 16 vCPUs (Intel Xeon).", "r²SCAN+rVV10 single point with band energies (12 atoms, 24 k-points, bands at 4 k-points): 33 s on 4 vCPUs (Intel Xeon).", "r²SCAN+rVV10+SOC single point with band energies, 2 runs (12 atoms, 20 k-points): 1.7 min (bands at 7 k-points) and 13 min (with a search for the band edges over many further k-points) on 16 vCPUs (Intel Xeon).", "Together these used 4.9 vCPU-hours."]}}